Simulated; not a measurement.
{"formula": "ScFeB4", "space_group": "Pbam", "property": "Mössbauer parameters", "of": {"nucleus": "57Fe"}, "method": {"name": "r²SCAN", "program": "dft", "known_error": "In our tests its isomer shifts missed 37 measured ones by 0.07 mm/s on average, and its splittings were typically a quarter off, but far more in FeSi, FeP and FeSe and where d orbitals are nearly degenerate."}, "notes": ["The parameters are for atoms at rest. Velocities are for the γ ray of 14.41 keV. The splitting has the sign of eQVzz, for the excited level's tabulated quadrupole moment Q of +160 mb (Stone, IAEA, INDC(NDS)-0833, 2021).", "The isomer shift is against α-iron, at room temperature, from the density at the nucleus by a straight line that is fitted to the measured shifts of 37 sites."], "structure": {"cell": {"a": 5.748, "b": 11.096, "c": 3.22}, "sites": [["Sc", "4g", 0.1286, 0.1499, 0], ["Fe", "4g", 0.1345, 0.4108, 0], ["B", "4h", 0.0226, 0.6932, 0.5], ["B", "4h", 0.1136, 0.5477, 0.5], ["B", "4h", 0.1356, 0.969, 0.5], ["B", "4h", 0.2118, 0.8148, 0.5]], "relaxed_in": "r²SCAN", "starting_structure": "a calculated one from the Materials Project"}, "values": {"sites": {"Fe": {"isomer_shift_mm_per_s": 0.12, "quadrupole_splitting_mm_per_s": 0.54, "Vzz_1e21_V_per_m2": 3.16, "asymmetry": 0.38, "Vzz_axis": "along c"}}}, "ground_state": {"method": "r²SCAN", "program": "dft", "energy_above_hull_meV_per_atom": 0, "magnetic_order": "none"}, "notes_on_the_results": {"notes": ["By Löwdin's projections, Fe's d orbitals hold 6.82 electrons, and dxy + dx²−y² − (dxz + dyz)/2 − dz² is +0.19, with z along the axis of Vzz. These counts move charge from anions to cations, so they compare only between sites with like neighbours, and to about 0.03 electron. A positive imbalance makes Vzz more positive, but uneven p orbitals, which aren't counted, often outweigh it."]}, "run_times": {"this_property": ["r²SCAN single point with electric field gradients, 2 runs (24 atoms): 11 s (462 k-points) and 17 s (896 k-points) on 16 vCPUs (AMD EPYC).", "r²SCAN single point (24 atoms, 462 k-points): 10 s on 16 vCPUs (AMD EPYC).", "Together these used 10 vCPU-minutes."]}}